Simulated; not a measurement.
{"material": "Mg(0001) on Ti-ended Ti₂AlC(0001) (211 MAX structure)", "family": "metal films on conducting carbides and nitrides", "design": {"metal": "Mg(0001)", "substrate": "Ti2AlC(0001):Ti"}, "interface": "Mg(0001) on Ti-ended Ti₂AlC(0001) (211 MAX structure)", "metal_structure": "hcp", "model": "A clean film on a clean face, at 0 K. It is strained to a common cell with at least six of its atoms to a layer, and never to a smaller one or a multiple of that, even where the two lattices match, so it usually meets the face at many different sites. The work of adhesion is the work to part them, or twice the metal's surface energy if that is less. The contact angle follows from it by the Young–Dupré equation.", "method": "r²SCAN+rVV10 with PAW at 450 eV, in the DFT code. The learned potential PET-MAD searched for the face's reconstruction and the film's placing, and DFT relaxed the lowest that it found, with the ceramic's lower half held and the film's outer layers rigid. There is no dipole correction. Each material's crystal and surface energy, and an insulator's band edges, were calculated once beforehand, and aren't among this design's timed runs.", "check_against_measurements": {"summary": "The work of adhesion was compared with published wetting, mostly read at second hand (Samsonov 1980, Xiao 1996, Nicholas 1998, Frage 2002, and others). Nearly all is of liquid drops, whose works were divided by 0.78, the median ratio of the liquids' measured tensions to the calculated surface energies. Only six pairs on these crystals were scored, too few for a verdict. Changes between Ag, Cu, Co and Ni on TiN were 0.89 J/m² off, against 1.68 for predicting none. The one change of substrate was 2.7 J/m² off, against a single doubtful angle for Co on ZrN, so the least change is supported only for a change of metal. On TiN and TiC, Ag, Cu, Co and Sn came out 0.5 to 1.2 J/m² too high. Pairs that reacted in the laboratory or were disputed were left out, though some are allowed here, such as Co on TiC. The angle was not scored, and the height is unchecked. Those six are all on the rock salt structure. Two that were found later, Cu on Mo₂C and Ag on Ti₂SnC, were missed by 0.1 and 0.2 J/m². The second was calculated to wet fully, so its value is just twice silver's surface energy. The other structures are unchecked, as are films of Sb, Bi and compounds.", "properties": {"work of adhesion": {"bar": "missed, with an error in a change of 1.30 J/m² where at most 0.45 was allowed, on 4 independent changes where 8 were needed", "least_change_taken_as_resolved": "1.5 J/m²"}}}, "warnings": ["This face's ending names its highest atoms, or an ionic crystal's highest cation, which needn't make up its whole outer plane."], "caution": "Some of these results are doubtful; see the notes after them.", "work_of_adhesion_J_per_m2": 1.33, "work_to_part_J_per_m2": 2.66, "work_to_part_before_sides_relax_J_per_m2": 2.72, "work_to_part_by_PET_MAD_J_per_m2": 2.62, "given_back_as_sides_relax_J_per_m2": {"film": 0.05, "ceramic": 0.01}, "contact_angle_degrees": 0, "metal_surface_energy_J_per_m2": 0.66, "ceramic_surface_energy_mean_of_both_faces_J_per_m2": 2.33, "first_layer_above_highest_ceramic_atom_angstrom": 2.64, "first_layer_to_nearest_ceramic_atom": {"Mg–Al": {"least_angstrom": 7.27, "mean_angstrom": 7.3, "film_atoms": 7, "film_atoms_near_the_least": 7, "near_means_within_angstrom": 0.35}, "Mg–Ti": {"least_angstrom": 2.85, "mean_angstrom": 2.92, "film_atoms": 7, "film_atoms_near_the_least": 7, "near_means_within_angstrom": 0.35}, "Mg–C": {"least_angstrom": 3.75, "mean_angstrom": 3.93, "film_atoms": 7, "film_atoms_near_the_least": 7, "near_means_within_angstrom": 0.35}}, "in_the_top_angstrom_of_a_cell_of_the_bare_face": "1 Ti", "area_angstrom2": 56.4, "film_principal_strains": [-0.0422, -0.0422], "angle_as_laid_between_film_shortest_in_plane_bond_and_face_shortest_repeat_degrees": 21.8, "k_mesh": [4, 4, 1], "crystals": ["Ti₂AlC is indexed in P63/mmc, with a = 3.049 Å, c = 13.687 Å, as DFT relaxed it. It started from the Materials Project's entry mp-12990, which PET-MAD relaxed first."], "structure_relaxed_by_PET_MAD": {"cell_angstrom": [[1.525, -7.923, 0.0], [7.624, -2.641, 0.0], [0.0, 0.0, 32.847]], "elements": ["Al", "Al", "Al", "Al", "Al", "Al", "Al", "Ti", "Ti", "Ti", "Ti", "Ti", "Ti", "Ti", "C", "C", "C", "C", "C", "C", "C", "Ti", "Ti", "Ti", "Ti", "Ti", "Ti", "Ti", "Al", "Al", "Al", "Al", "Al", "Al", "Al", "Ti", "Ti", "Ti", "Ti", "Ti", "Ti", "Ti", "C", "C", "C", "C", "C", "C", "C", "Ti", "Ti", "Ti", "Ti", "Ti", "Ti", "Ti", "Mg", "Mg", "Mg", "Mg", "Mg", "Mg", "Mg", "Mg", "Mg", "Mg", "Mg", "Mg", "Mg", "Mg", "Mg", "Mg", "Mg", "Mg", "Mg", "Mg", "Mg", "Mg", "Mg", "Mg", "Mg", "Mg", "Mg", "Mg"], "positions_angstrom": [[4.574, -6.162, 5.5], [1.524, -6.162, 5.5], [3.049, -3.521, 5.5], [7.623, -6.162, 5.5], [1.524, -0.88, 5.5], [6.098, -3.521, 5.5], [6.098, -8.803, 5.5], [6.098, -7.042, 7.73], [3.049, -7.042, 7.73], [4.574, -4.402, 7.73], [1.524, -4.402, 7.73], [3.049, -1.761, 7.73], [7.623, -4.402, 7.73], [7.623, -9.683, 7.73], [7.623, -7.923, 8.892], [4.574, -7.923, 8.892], [6.098, -5.282, 8.892], [3.049, -5.282, 8.892], [4.574, -2.641, 8.892], [1.524, -2.641, 8.892], [7.623, -2.641, 8.892], [4.574, -6.162, 10.03], [1.525, -6.162, 10.03], [3.049, -3.521, 10.03], [7.624, -6.162, 10.03], [1.525, -0.88, 10.03], [6.099, -3.521, 10.03], [6.099, -8.803, 10.03], [6.096, -7.042, 12.304], [3.046, -7.045, 12.307], [4.571, -4.398, 12.309], [1.526, -4.403, 12.308], [3.043, -1.764, 12.308], [7.619, -4.398, 12.306], [7.625, -9.683, 12.306], [4.571, -6.166, 14.579], [1.533, -6.17, 14.586], [3.046, -3.528, 14.588], [7.622, -6.166, 14.578], [1.517, -0.893, 14.586], [6.095, -3.517, 14.585], [6.096, -8.811, 14.577], [7.628, -7.92, 15.72], [4.576, -7.943, 15.725], [6.086, -5.286, 15.726], [3.053, -5.297, 15.75], [4.579, -2.637, 15.745], [1.509, -2.648, 15.748], [9.15, -10.568, 15.756], [6.093, -7.052, 16.858], [3.086, -7.074, 16.859], [4.563, -4.387, 16.869], [1.534, -4.408, 16.871], [3.037, -1.791, 16.868], [7.576, -4.415, 16.855], [7.633, -9.642, 16.86], [12.141, -14.177, 19.424], [9.988, -9.173, 19.544], [9.918, -12.24, 19.559], [9.244, -15.278, 19.428], [7.297, -10.589, 19.518], [14.521, -16.117, 19.434], [12.609, -11.088, 19.445], [11.496, -12.546, 22.147], [11.015, -15.538, 22.136], [9.066, -10.663, 22.163], [8.623, -13.672, 22.113], [6.689, -8.773, 22.106], [13.85, -14.456, 22.135], [11.89, -9.539, 22.113], [12.112, -14.186, 24.784], [10.152, -9.282, 24.784], [9.716, -12.3, 24.784], [9.281, -15.318, 24.784], [7.32, -10.414, 24.784], [14.508, -16.073, 24.784], [12.548, -11.168, 24.784], [11.459, -12.552, 27.347], [11.023, -15.57, 27.347], [9.063, -10.665, 27.347], [8.627, -13.684, 27.347], [6.667, -8.779, 27.347], [13.855, -14.438, 27.347], [11.894, -9.534, 27.347]]}, "structure_relaxed_by_DFT": {"cell_angstrom": [[1.525, -7.923, 0.0], [7.624, -2.641, 0.0], [0.0, 0.0, 32.847]], "elements": ["Al", "Al", "Al", "Al", "Al", "Al", "Al", "Ti", "Ti", "Ti", "Ti", "Ti", "Ti", "Ti", "C", "C", "C", "C", "C", "C", "C", "Ti", "Ti", "Ti", "Ti", "Ti", "Ti", "Ti", "Al", "Al", "Al", "Al", "Al", "Al", "Al", "Ti", "Ti", "Ti", "Ti", "Ti", "Ti", "Ti", "C", "C", "C", "C", "C", "C", "C", "Ti", "Ti", "Ti", "Ti", "Ti", "Ti", "Ti", "Mg", "Mg", "Mg", "Mg", "Mg", "Mg", "Mg", "Mg", "Mg", "Mg", "Mg", "Mg", "Mg", "Mg", "Mg", "Mg", "Mg", "Mg", "Mg", "Mg", "Mg", "Mg", "Mg", "Mg", "Mg", "Mg", "Mg", "Mg"], "positions_angstrom": [[4.574, -6.162, 5.5], [1.524, -6.162, 5.5], [3.049, -3.521, 5.5], [7.623, -6.162, 5.5], [1.524, -0.88, 5.5], [6.098, -3.521, 5.5], [6.098, -8.803, 5.5], [6.098, -7.042, 7.73], [3.049, -7.042, 7.73], [4.574, -4.402, 7.73], [1.524, -4.402, 7.73], [3.049, -1.761, 7.73], [7.623, -4.402, 7.73], [7.623, -9.683, 7.73], [7.623, -7.923, 8.892], [4.574, -7.923, 8.892], [6.098, -5.282, 8.892], [3.049, -5.282, 8.892], [4.574, -2.641, 8.892], [1.524, -2.641, 8.892], [7.623, -2.641, 8.892], [4.574, -6.162, 10.03], [1.525, -6.162, 10.03], [3.049, -3.521, 10.03], [7.624, -6.162, 10.03], [1.525, -0.88, 10.03], [6.099, -3.521, 10.03], [6.099, -8.803, 10.03], [6.096, -7.042, 12.307], [3.048, -7.045, 12.31], [4.571, -4.398, 12.311], [1.528, -4.403, 12.311], [3.045, -1.765, 12.311], [7.62, -4.399, 12.31], [7.626, -9.682, 12.31], [4.572, -6.162, 14.58], [1.532, -6.165, 14.586], [3.046, -3.524, 14.586], [7.621, -6.163, 14.579], [1.518, -0.888, 14.586], [6.094, -3.513, 14.586], [6.096, -8.806, 14.578], [7.627, -7.915, 15.729], [4.578, -7.937, 15.733], [6.086, -5.282, 15.734], [3.056, -5.292, 15.748], [4.578, -2.63, 15.746], [1.508, -2.646, 15.747], [9.149, -10.562, 15.754], [6.094, -7.047, 16.853], [3.084, -7.068, 16.857], [4.565, -4.379, 16.865], [1.539, -4.409, 16.865], [3.033, -1.79, 16.863], [7.58, -4.408, 16.853], [7.634, -9.643, 16.858], [12.136, -14.175, 19.442], [10.008, -9.181, 19.571], [9.891, -12.26, 19.587], [9.25, -15.308, 19.442], [7.288, -10.577, 19.541], [14.525, -16.109, 19.458], [12.588, -11.09, 19.462], [11.513, -12.542, 22.139], [11.013, -15.527, 22.133], [9.068, -10.666, 22.157], [8.628, -13.67, 22.112], [6.696, -8.777, 22.103], [13.848, -14.468, 22.13], [11.89, -9.537, 22.111], [12.115, -14.181, 24.741], [10.154, -9.276, 24.741], [9.719, -12.294, 24.741], [9.283, -15.312, 24.741], [7.323, -10.408, 24.741], [14.511, -16.067, 24.741], [12.55, -11.162, 24.741], [11.461, -12.546, 27.303], [11.026, -15.564, 27.303], [9.065, -10.66, 27.303], [8.63, -13.678, 27.303], [6.669, -8.773, 27.303], [13.857, -14.432, 27.303], [11.897, -9.528, 27.303]]}, "work_of_adhesion_is_capped": "The calculated work to part is larger than the metal's own work of cohesion, so the work of adhesion is the latter. The work to part is the interface's, and a margin of under about 0.1 J/m² doesn't settle which would break first.", "notes_on_the_results": {"known_limit": "The work to part is the strained film's, while the metal's surface energy is the unstrained one. The contact angle, the cap on the work of adhesion and any interface energy therefore mix the two, and may be biased where the strain changes the film's area by over 5%, as it does in this cell. The size of that bias wasn't calculated. "}, "run_times": ["search of a film's placings with PET-MAD (84 atoms): 40 s on 16 vCPUs (AMD EPYC).", "r²SCAN+rVV10 relaxation of a slab, 5 runs (28 to 84 atoms): 44 to 179 s each on 16 vCPUs (AMD EPYC)."]}